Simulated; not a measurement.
{"formula": "La4Al2S", "space_group": "C2/m", "property": "relaxed structure and formation energy", "method": {"name": "r²SCAN", "program": "dft", "known_error": "On alloys and other crystals with few anions or none in our tests, it missed measured formation enthalpies by 0.05 eV per atom and volumes by 1.5% on average. Its competing phases and elements may have used any of our builds. Put on one zero, their energies agreed within 0.13 meV per atom in nine of ten, but about one magnetic run in fifty ended in another state."}, "notes": ["A learned potential took the relaxation's first steps, and DFT finished it. No distortion of lower symmetry was looked for, except any that an order of spins or orbitals brings, so the crystal may be unstable against one.", "The hull is built from a list of measured and predicted phases of these elements, in the same method. Most of those were relaxed by a learned potential and then loosely by DFT, which in a few left the potential's cell as it was.", "The states at the Fermi level are averaged over about 0.1 eV.", "A label such as La1 counts that element's sites, in the structure's order.", "The formation energy is relative to double hcp La, fcc Al and orthorhombic S₈.", "Our list of phases has no other structure of this formula, so none was compared.", "r²SCAN can give a metal moments that are too large, or that the real one lacks, and can choose the wrong order."], "caution": "Some of these results are doubtful; see the notes after them.", "values": {"formation_energy_eV_per_atom": -0.881, "energy_above_hull_meV_per_atom": 89, "cohesive_energy_eV_per_atom": 4.58, "band_gap_eV": 0.0, "states_at_fermi_level_per_eV_per_atom": 0.76, "unenhanced_sommerfeld_coefficient_mJ_per_K2_per_mol_of_atoms": 1.78, "density_g_per_cm3": 4.97, "volume_Å3_per_atom": 30.65, "magnetic_order": "ferromagnetic", "kind_of_order_is_decided_in_this_method": false, "net_moment_μB_per_formula_unit": 0.96, "dimensions_of_bonding": 3, "is_polar": false, "nearest_neighbours_Å": {"Al–Al": 2.67, "La–S": 2.92}, "neighbours": {"La1": "1 S at 2.92 Å, 4 Al (2 at 3.29 and 2 at 3.31 Å) and 8 La at 4.00 to 4.23 Å [1 more Al at 4.11 Å]", "La2": "2 S at 2.92 Å (98° apart), 3 Al (2 at 3.30 and 1 at 3.42 Å) and 6 La at 3.82 to 4.02 Å", "Al": "1 Al at 2.67 Å and 7 La at 3.29 to 3.42 Å", "S": "6 La at 2.92 Å [SLa₆ octahedron, angles 82 to 98°]"}, "lowest_mixture_of_other_formulas": [{"formula": "LaAl", "space_group": "Cmcm", "share_of_atoms": 0.429, "formation_energy_eV_per_atom": -0.466, "structure_is_from": "the Materials Project"}, {"formula": "La3Al", "space_group": "P6_3/mmc", "share_of_atoms": 0.286, "formation_energy_eV_per_atom": -0.259, "structure_is_from": "the Materials Project"}, {"formula": "LaS", "space_group": "Fm-3m", "share_of_atoms": 0.286, "formation_energy_eV_per_atom": -2.435, "structure_is_from": "the Materials Project"}], "energy_above_that_mixture_meV_per_atom": 89}, "structure": {"cell": {"a": 13.039, "b": 4.425, "c": 9.062, "beta": 124.85}, "sites": [["La", "4i", 0.0939, 0, 0.3794], ["La", "4i", 0.3283, 0, 0.9158], ["Al", "4i", 0.3919, 0, 0.3374], ["S", "2a", 0, 0, 0]], "relaxed_in": "r²SCAN", "before_relaxation": {"source": "a calculated one from the Alexandria database", "space_group": "C2/m", "cell": {"a": 12.755, "b": 4.44, "c": 8.97, "beta": 123.94}, "sites": [["La", "4i", 0.089, 0, 0.3726], ["La", "4i", 0.3284, 0, 0.9182], ["Al", "4i", 0.3873, 0, 0.3398], ["S", "2a", 0, 0, 0]]}}, "notes_on_the_results": {"notes": ["The magnetic order is undecided, since a rougher run with opposed spins, which are slight within the atomic spheres, ended near or below parallel spins and wasn't followed up."]}, "run_times": {"relaxation_and_ground_state": ["The learned potential PET-MAD, first guess at the structure, which DFT may not use (7 atoms): 14 s on 4 vCPUs (AMD EPYC).", "r²SCAN single point, 7 runs (7 atoms): from 16 s (160 k-points, light settings) to 72 s (160 k-points, spin-polarised, light settings) on 4 vCPUs (Intel Xeon), summing to 4.7 min.", "r²SCAN single point, 6 runs: from 13 s (7 atoms, 450 k-points) to 33 s (14 atoms, 96 k-points, spin-polarised, light settings) on 16 vCPUs, summing to 2.1 min.", "r²SCAN relaxation, 2 runs (7 atoms, 200 k-points): 8 s (4 steps) and 70 s (spin-polarised, 8 steps) on 16 vCPUs.", "r²SCAN single point with band energies (7 atoms, 450 k-points, bands at 315 k-points, spin-polarised): 84 s on 16 vCPUs (Intel Xeon).", "Together these used 96 vCPU-minutes."]}}